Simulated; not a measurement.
{"material": "amorphous SiO₂/largely crystalline HfO₂ with an oxide layer of 75% U and 25% B", "family": "dipole layers between amorphous silica and largely crystalline hafnia", "design": {"dopant": "U", "codopant": "B", "share": 25}, "added_cations_1e14_per_cm2": {"B": 1.81, "U": 5.44}, "method": "Learned potentials made this structure. NEP89 quenched the two films, and PET-MAD relaxed them, and then, with every mass set to 25 u, melted the middle of the stack at 5000 K, held it at 3200 K for 4.5 ps, cooled it to 1400 K in 9 ps and then to 100 K, and relaxed it. r²SCAN at 500 eV (PAW, Γ point, dipole correction) then relaxed it for up to 12 steps, towards 0.12 eV/Å. Atoms tagged 0 stayed where the potentials put them, and those tagged 2 moved as one body. The undoped stacks' and crystalline oxides' values were calculated beforehand in the DFT code, with the same PAW files. A threshold shift is the vacuum step of a blank, which is the same stack with a layer of HfO₂, less this stack's.", "check_against_measurements": "This method missed its check: for six elements, differences between mean shifts were 0.32 V off, where 0.25 was allowed and predicting no change gives 0.44. That supports a large change's direction, and not its size. The other quantities are unchecked. No measured shift was compared for B. No measured shift was compared for U.", "limits": "There is no silicon channel, gate metal or fixed charge, and the layer was put at the interface by hand. The potentials have no explicit long-range electrostatics. PET-MAD's energies favour large dipoles more than r²SCAN's do, so it probably exaggerates differences between layers. The slab's free faces can set its gap. The melt's height is fixed by an assumed volume for each oxide, which the added thickness mostly repeats.", "note": "This is one small glass. Its step scatters from glass to glass by 0.6 to 1.2 V, depending on the layer, so only the mean of many is a prediction. A state's shares are as the DFT code divides it among the atoms, and another division would give other shares.", "zero_of_the_shifts": "The blank only adds HfO₂ to HfO₂, which should shift nothing, yet its vacuum step lies 0.26 ± 0.05 V from that of the stack with no layer, for an unknown cause. So the zero of these shifts is unsure by about that much, and those from the blank were mostly more negative than the measured ones.", "threshold_shift_of_all_cells_V": {"mean": -0.336, "standard_error": 0.064, "cells": 117, "mean_from_the_stack_with_no_layer": -0.076}, "r2SCAN": {"vacuum_step_hafnia_less_silica_eV": -0.857, "slab_gap_eV": 1.025, "highest_filled_state_shares": {"Si": 0.0, "O": 0.95, "Hf": 0.04, "B": 0.0, "U": 0.01}, "lowest_empty_state_shares": {"Si": 0.0, "O": 0.09, "Hf": 0.0, "B": 0.0, "U": 0.91}, "threshold_shift_V": -0.562, "largest_force_left_eV_per_angstrom": 0.153, "dopants": {"B": {"effective_coordination_number": 2.96, "oxygen_bond_angstrom": 1.368, "share_of_its_oxygens_on_Si": 0.33, "share_of_its_oxygens_on_Hf": 0.5}, "U": {"effective_coordination_number": 5.07, "oxygen_bond_angstrom": 2.052, "share_of_its_oxygens_on_Si": 0.18, "share_of_its_oxygens_on_Hf": 0.68}}, "Si_O_Si_bridges": 41, "oxygens_on_one_Si": 14, "O_O_bonds": 0}, "structure_from_the_learned_potentials": {"cell_angstrom": [10.5, 10.5, 30.0], "elements": "Si O O Si Si Si Si O O Si Si O Si O O O O O O Si O O Si O O O O Si O Si O Si O O O O O O Si O O O Si O Si O Si Si O Si O Si Si O O Si O O O O O O O Si O Si O O O O O O O O O Hf Hf Hf O O O Hf O Hf O Hf O Hf Hf Hf O O O Hf O O Hf Hf O O Hf Hf O O O Hf O O Hf O O Hf O O O O O Hf Hf O O Hf O O Hf O O Hf Hf O O O O O O O O O O O Hf O O O O O O B O O O U B O O U O U O O O U O O O O O U O O O O U", "tags": "00011000001101010111011001100101111101110100111110001101111001001010101012121222221222212211211211212121112211121121212211221222211121121121112211111111111111111111111111111", "positions_angstrom": [[0.76, 0.581, 5.924], [4.452, 4.374, 8.09], [8.65, 3.185, 6.813], [3.82, 9.924, 13.672], [9.809, 5.261, 10.353], [4.683, 7.5, 6.623], [5.706, 1.906, 6.016], [0.191, 9.733, 6.631], [2.17, 0.05, 5.271], [8.631, 1.666, 6.224], [6.88, 5.884, 10.678], [3.595, 6.011, 9.953], [9.533, 9.768, 7.773], [7.692, 3.484, 15.909], [4.379, 6.017, 6.011], [0.316, 4.365, 11.25], [1.183, 1.844, 6.849], [1.262, 1.463, 10.46], [5.845, 4.695, 10.266], [8.032, 0.23, 12.043], [5.341, 3.475, 5.752], [5.668, 10.399, 9.598], [9.366, 9.761, 14.824], [3.704, 10.429, 7.526], [3.813, 7.754, 7.979], [4.747, 8.259, 10.519], [8.35, 5.315, 11.047], [9.352, 4.511, 7.417], [2.787, 3.875, 6.113], [0.244, 4.216, 12.854], [4.206, 8.718, 5.633], [5.913, 5.768, 13.521], [10.402, 10.035, 9.087], [1.747, 4.001, 13.442], [8.524, 0.069, 13.6], [2.106, 9.463, 19.622], [7.197, 1.58, 5.474], [6.32, 6.509, 12.093], [4.318, 4.596, 9.716], [4.605, 10.265, 12.242], [8.646, 0.603, 7.466], [3.428, 3.536, 10.603], [1.56, 3.396, 7.06], [2.054, 3.38, 8.606], [3.628, 7.564, 9.571], [6.758, 4.342, 13.477], [1.015, 7.827, 10.9], [2.491, 2.408, 9.846], [2.157, 8.15, 9.81], [7.62, 7.162, 7.772], [9.89, 1.242, 5.231], [4.726, 0.668, 8.557], [5.475, 9.621, 11.033], [4.272, 3.088, 14.856], [8.622, 8.436, 7.769], [0.228, 0.167, 10.532], [7.115, 6.828, 9.321], [3.63, 1.346, 9.502], [0.886, 3.343, 20.093], [9.582, 4.357, 9.013], [0.354, 4.46, 6.782], [0.611, 9.334, 11.394], [4.675, 0.869, 5.297], [4.265, 4.461, 6.466], [9.302, 0.604, 11.128], [3.661, 10.243, 5.901], [10.412, 6.794, 10.228], [8.454, 5.859, 7.188], [1.588, 7.048, 12.188], [5.608, 1.663, 7.633], [7.27, 1.674, 12.103], [6.298, 7.531, 6.885], [6.206, 8.569, 17.317], [6.625, 1.57, 24.767], [0.336, 8.061, 16.562], [5.187, 1.569, 23.241], [2.775, 3.318, 20.772], [10.442, 5.064, 23.237], [6.299, 10.318, 22.954], [9.07, 5.063, 24.705], [3.773, 6.824, 22.762], [10.437, 1.568, 23.238], [10.294, 5.168, 21.236], [5.184, 8.57, 23.247], [3.771, 10.322, 22.759], [7.772, 10.317, 24.339], [9.031, 3.309, 22.754], [4.089, 6.577, 20.616], [7.775, 6.816, 24.339], [7.775, 3.314, 24.337], [4.716, 10.428, 18.904], [3.074, 8.509, 13.327], [3.813, 8.574, 24.719], [9.301, 3.561, 20.536], [6.956, 5.14, 17.38], [9.025, 6.819, 22.754], [3.731, 10.278, 20.621], [4.491, 9.713, 16.875], [1.373, 8.569, 24.766], [4.182, 5.037, 16.412], [2.522, 6.819, 24.344], [6.234, 1.36, 19.392], [6.308, 3.317, 22.946], [2.407, 9.723, 16.915], [7.72, 0.117, 19.4], [6.448, 4.692, 19.44], [1.058, 3.316, 22.946], [6.63, 5.065, 24.767], [8.035, 9.257, 18.032], [9.638, 3.642, 18.347], [10.364, 8.669, 21.102], [2.524, 3.316, 24.34], [4.846, 9.737, 14.908], [2.655, 5.219, 20.947], [1.051, 6.818, 22.953], [4.659, 8.515, 21.106], [1.049, 10.32, 22.953], [9.516, 6.93, 20.417], [2.52, 10.32, 24.343], [9.065, 8.569, 24.709], [3.859, 1.266, 16.636], [1.798, 0.89, 15.918], [3.815, 1.569, 24.715], [3.78, 3.315, 22.758], [5.552, 6.722, 16.853], [6.3, 6.82, 22.956], [1.378, 5.066, 24.766], [10.436, 8.569, 23.239], [5.191, 5.066, 23.242], [6.371, 1.695, 14.602], [2.906, 3.502, 18.7], [8.143, 5.286, 20.186], [9.021, 10.319, 22.752], [5.288, 4.98, 21.103], [4.939, 1.476, 21.021], [6.625, 8.568, 24.769], [7.404, 2.873, 20.1], [6.373, 1.061, 17.229], [1.372, 1.572, 24.768], [5.458, 3.102, 18.457], [10.331, 6.591, 15.132], [9.744, 8.287, 14.257], [3.819, 5.068, 24.711], [9.065, 1.563, 24.712], [1.324, 5.508, 16.539], [1.901, 6.764, 14.466], [8.45, 9.649, 16.126], [2.219, 7.479, 13.328], [6.207, 6.53, 14.917], [8.913, 5.577, 16.102], [4.29, 5.468, 13.559], [2.903, 4.724, 14.966], [7.925, 4.757, 16.462], [1.754, 2.99, 16.026], [10.132, 9.605, 18.537], [1.674, 7.71, 17.798], [0.341, 6.627, 18.941], [7.851, 2.609, 13.861], [7.042, 9.547, 11.544], [10.043, 5.457, 13.552], [2.87, 7.126, 19.098], [0.477, 0.123, 19.948], [0.995, 1.459, 18.064], [9.945, 1.52, 21.0], [2.188, 1.203, 20.829], [5.272, 6.282, 18.914], [2.713, 0.5, 14.152], [5.399, 2.561, 16.398], [0.077, 0.284, 15.174], [3.824, 7.723, 16.763], [9.754, 2.945, 13.231], [8.228, 7.682, 19.135], [1.056, 3.588, 18.004]]}, "structure_after_r2SCAN": {"cell_angstrom": [10.5, 10.5, 30.0], "elements": "Si O O Si Si Si Si O O Si Si O Si O O O O O O Si O O Si O O O O Si O Si O Si O O O O O O Si O O O Si O Si O Si Si O Si O Si Si O O Si O O O O O O O Si O Si O O O O O O O O O Hf Hf Hf O O O Hf O Hf O Hf O Hf Hf Hf O O O Hf O O Hf Hf O O Hf Hf O O O Hf O O Hf O O Hf O O O O O Hf Hf O O Hf O O Hf O O Hf Hf O O O O O O O O O O O Hf O O O O O O B O O O U B O O U O U O O O U O O O O O U O O O O U", "tags": "00011000001101010111011001100101111101110100111110001101111001001010101012121222221222212211211211212121112211121121212211221222211121121121112211111111111111111111111111111", "positions_angstrom": [[0.76, 0.581, 5.924], [4.452, 4.374, 8.09], [8.65, 3.185, 6.813], [3.892, 9.896, 13.607], [9.819, 5.285, 10.327], [4.683, 7.5, 6.623], [5.706, 1.906, 6.016], [0.191, 9.733, 6.631], [2.17, 0.05, 5.271], [8.631, 1.666, 6.224], [6.892, 5.899, 10.652], [3.602, 6.018, 9.964], [9.533, 9.768, 7.773], [7.984, 3.603, 15.709], [4.379, 6.017, 6.011], [0.352, 4.393, 11.196], [1.183, 1.844, 6.849], [1.274, 1.474, 10.456], [5.855, 4.71, 10.262], [8.017, 0.321, 11.998], [5.341, 3.475, 5.752], [5.698, 10.397, 9.564], [9.362, 9.908, 14.735], [3.704, 10.429, 7.526], [3.813, 7.754, 7.979], [4.78, 8.258, 10.49], [8.362, 5.332, 11.028], [9.352, 4.511, 7.417], [2.787, 3.875, 6.113], [0.25, 4.252, 12.796], [4.206, 8.718, 5.633], [5.95, 5.86, 13.472], [10.388, 10.036, 9.094], [1.717, 4.058, 13.432], [8.461, 0.26, 13.595], [2.325, 9.397, 19.495], [7.197, 1.58, 5.474], [6.338, 6.584, 12.042], [4.326, 4.603, 9.71], [4.62, 10.27, 12.174], [8.646, 0.603, 7.466], [3.443, 3.539, 10.596], [1.56, 3.396, 7.06], [2.054, 3.38, 8.606], [3.641, 7.566, 9.565], [6.718, 4.407, 13.375], [1.018, 7.856, 10.872], [2.505, 2.414, 9.842], [2.178, 8.172, 9.807], [7.62, 7.162, 7.772], [9.89, 1.242, 5.231], [4.726, 0.668, 8.557], [5.508, 9.621, 10.988], [4.064, 3.049, 14.756], [8.622, 8.436, 7.769], [0.239, 0.188, 10.522], [7.121, 6.844, 9.314], [3.639, 1.34, 9.513], [1.11, 3.217, 20.021], [9.582, 4.357, 9.013], [0.354, 4.46, 6.782], [0.621, 9.354, 11.386], [4.675, 0.869, 5.297], [4.265, 4.461, 6.466], [9.322, 0.641, 11.132], [3.661, 10.243, 5.901], [10.413, 6.823, 10.207], [8.454, 5.859, 7.188], [1.596, 7.088, 12.169], [5.608, 1.663, 7.633], [7.253, 1.768, 12.024], [6.298, 7.531, 6.885], [6.362, 8.541, 17.229], [6.897, 1.493, 24.652], [0.446, 7.921, 16.438], [5.459, 1.492, 23.126], [3.026, 3.202, 20.742], [10.715, 4.987, 23.122], [6.572, 10.241, 22.839], [9.342, 4.986, 24.59], [4.046, 6.747, 22.646], [10.709, 1.491, 23.123], [10.572, 5.084, 21.104], [5.457, 8.493, 23.132], [4.044, 10.245, 22.644], [8.045, 10.24, 24.224], [9.304, 3.232, 22.638], [4.291, 6.5, 20.507], [8.047, 6.739, 24.224], [8.048, 3.236, 24.222], [4.891, 10.405, 18.764], [3.185, 8.443, 13.326], [4.086, 8.497, 24.604], [9.518, 3.473, 20.473], [7.224, 5.12, 17.309], [9.298, 6.742, 22.639], [3.976, 10.194, 20.513], [4.641, 9.686, 16.762], [1.645, 8.492, 24.651], [4.601, 4.808, 16.335], [2.795, 6.742, 24.228], [6.406, 1.346, 19.242], [6.58, 3.24, 22.831], [2.547, 9.638, 16.762], [7.819, 0.026, 19.252], [6.71, 4.678, 19.363], [1.331, 3.239, 22.831], [6.903, 4.988, 24.652], [8.221, 9.138, 17.977], [9.855, 3.622, 18.277], [10.625, 8.587, 20.979], [2.796, 3.239, 24.225], [4.965, 9.746, 14.808], [2.897, 5.1, 20.806], [1.324, 6.741, 22.838], [4.884, 8.442, 20.964], [1.322, 10.242, 22.838], [9.736, 6.837, 20.365], [2.792, 10.243, 24.228], [9.338, 8.491, 24.594], [3.933, 1.268, 16.578], [1.878, 0.838, 15.836], [4.088, 1.492, 24.6], [4.053, 3.238, 22.642], [5.736, 6.677, 16.799], [6.572, 6.742, 22.84], [1.651, 4.989, 24.651], [10.709, 8.492, 23.124], [5.464, 4.989, 23.127], [6.32, 1.913, 14.522], [3.118, 3.309, 18.631], [8.363, 5.212, 20.216], [9.294, 10.242, 22.637], [5.528, 4.925, 20.991], [5.147, 1.425, 20.887], [6.898, 8.491, 24.654], [7.638, 2.814, 19.918], [6.429, 1.176, 17.05], [1.645, 1.495, 24.652], [5.606, 3.128, 18.405], [10.265, 6.822, 14.828], [9.672, 8.479, 14.015], [4.091, 4.99, 24.596], [9.338, 1.486, 24.597], [1.918, 5.424, 16.644], [1.868, 6.765, 14.436], [8.54, 9.678, 16.073], [2.27, 7.47, 13.295], [6.383, 6.579, 14.846], [9.141, 5.716, 16.042], [4.319, 5.597, 13.592], [2.964, 4.733, 14.954], [8.183, 4.834, 16.355], [1.729, 2.961, 15.955], [10.307, 9.547, 18.444], [1.862, 7.63, 17.675], [0.55, 6.59, 18.819], [7.847, 2.724, 13.76], [7.068, 9.598, 11.531], [9.982, 5.513, 13.403], [3.082, 7.092, 18.997], [0.713, 0.035, 19.853], [1.17, 1.341, 17.955], [10.14, 1.416, 20.872], [2.407, 1.095, 20.745], [5.486, 6.23, 18.818], [2.768, 0.446, 14.082], [5.367, 2.697, 16.378], [0.132, 0.338, 15.069], [4.0, 7.634, 16.636], [9.763, 2.972, 13.148], [8.422, 7.564, 19.077], [1.268, 3.484, 17.981]]}, "run_times": ["melt and quench of 2 cells with the learned potential PET-MAD, 64 runs (173 atoms): 2,401 to 6,276 s each on 4 vCPUs (AMD EPYC, Intel Xeon).", "r²SCAN relaxation, 126 runs (173 atoms): 574 to 7,458 s each on 16 vCPUs (AMD EPYC, Intel Xeon).", "HSE06 single point, 4 runs (173 atoms): 693 to 2,666 s each on 16 vCPUs (AMD EPYC, Intel Xeon)."]}